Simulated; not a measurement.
{"formula": "CuZnF5", "space_group": "C2/c", "property": "electric field gradients and quadrupole couplings", "method": {"name": "r²SCAN", "program": "dft", "known_error": "In our tests on 74 crystals, none a known magnet or with a U, 83 quadrupole couplings lay typically 10% from the measured ones, but small ones can be far off, and in four salts with nearly degenerate d orbitals Fe's Mössbauer splittings were mostly 1.6 to 3 times too large."}, "notes": ["The gradients are for atoms at rest. Vzz is the tensor's principal value of largest size. A coupling is the size of eQVzz/h, for the isotope's tabulated quadrupole moment Q (Stone, IAEA, INDC(NDS)-0833, 2021). A site's number counts its element's sites in the structure's order.", "The remaining notes are on the crystal's structure and ground state.", "r²SCAN can choose the wrong magnetic order, or give one to a crystal that really has none."], "caution": "The crystal's structure or ground state is in some doubt; see the notes after the results.", "values": {"sites": {"Cu": {"Vzz_1e21_V_per_m2": 5.01, "asymmetry": 0.29, "Vzz_axis": "towards a neighbouring F", "isotope": "63Cu", "quadrupole_coupling_size_MHz": 26.7, "highest_NQR_line_MHz": 13.5}, "Zn": {"Vzz_1e21_V_per_m2": -5.54, "asymmetry": 0.39, "isotope": "67Zn", "quadrupole_coupling_size_MHz": 16.4, "highest_NQR_line_MHz": 4.77}, "F1": {"Vzz_1e21_V_per_m2": 16.7, "asymmetry": 0.66}, "F2": {"Vzz_1e21_V_per_m2": 19.7, "asymmetry": 0.01}, "F3": {"Vzz_1e21_V_per_m2": 14.7, "asymmetry": 0.51}}}, "structure": {"cell": {"a": 8.291, "b": 6.092, "c": 8.312, "beta": 128.44}, "sites": [["Cu", "4c", 0.25, 0.25, 0], ["Zn", "4e", 0, 0.2206, 0.25], ["F", "4e", 0, 0.8438, 0.25], ["F", "8f", 0.1381, 0.2036, 0.1349], ["F", "8f", 0.3086, 0.0519, 0.5327]], "relaxed_in": "r²SCAN", "starting_structure": "a calculated one from the Alexandria database"}, "ground_state": {"method": "r²SCAN", "program": "dft", "energy_above_hull_meV_per_atom": 41, "magnetic_order": "antiferromagnetic"}, "notes_on_the_results": {"notes": ["By Löwdin's projections, Cu's d orbitals hold 8.77 electrons, and dxy + dx²−y² − (dxz + dyz)/2 − dz² is +0.05, with z along the axis of Vzz. These counts move charge from anions to cations, so they compare only between sites with like neighbours, and to about 0.03 electron. A positive imbalance makes Vzz more positive, but uneven p orbitals, which aren't counted, often outweigh it.", "The gradients are those of the magnetic state, whose order, uneven filling of the orbitals or slight distortion can give a site a gradient or an asymmetry that the structure's symmetry forbids. Where it makes a site's atoms differ, the largest is given. Vzz runs from +4.34 to +5.01 at Cu and from +13.2 to +14.7 at F3. An NQR line leaves out the hyperfine field of that order, which would split it.", "The remaining notes are on the crystal's structure and ground state.", "The crystal's relaxation moved far from the starting structure.", "In its magnetic order, a distortion strains the crystal by up to 1.2% and shifts atoms by up to 0.09 Å, which is averaged out in the structure that is given.", "Without a U, the gap in r²SCAN of a compound with moments on an open d shell can be several times too narrow."]}, "run_times": {"this_property": ["r²SCAN single point with electric field gradients (28 atoms, 120 k-points, spin-polarised): 53 s on 16 vCPUs (AMD EPYC).", "r²SCAN single point (28 atoms, 120 k-points, spin-polarised): 69 s on 16 vCPUs (AMD EPYC).", "Together these used 33 vCPU-minutes."]}}